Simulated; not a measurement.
{"material": "RuSb on 6H-SiC(0001)", "family": "contacts to silicon carbide", "design": {"semiconductor": "6H-SiC", "face": "(0001)", "contact": "RuSb"}, "name": "RuSb on 6H-SiC(0001)", "semiconductor": "6H-SiC", "semiconductor_face": "(0001)", "contact": "RuSb", "contact_structure": "relaxed from COD 9009912", "contact_space_group": "Pnma", "spin": "none, so any magnetic order is left out", "terminating_element": null, "segregated_element": null, "method": "Periodic cells of alternating semiconductor and contact, each with two interfaces and its own orientation of the contact, which takes the strain. The learned potential PET-MAD chose each cell's endings and arrangement. Our DFT code then relaxed all but the semiconductor's middle in r²SCAN (PAW, 480 eV). A barrier joins r²SCAN's Fermi level to the bulk's HSE06 band edges through the electrostatic potential in that middle, with spin–orbit coupling in the valence edge. It is the named face's, and the interface energy is the mean of that face's and the opposite one's. The interface energy is against the bulk semiconductor and the strained contact, whose strain energy is the learned potential's, at the chemical potentials given, which are in the middle of any range that is left free, and against the pure element for any added atoms. That with no reservoir has each cell at the potentials that favour it least, of those that the two crystals allow. A relaxation has settled once its forces are under 0.12 eV/Å and the next step promises under 0.03 eV, or once they are under 0.35 eV/Å and two steps have gained under 0.03 eV.", "check_against_measurements": {"summary": "This method failed its comparison with measurements on such contacts. Against 8 published barriers of cleanly laid or reacted contacts on bare 6H-SiC, it was 0.39 eV off (root mean square), and 0.18 eV too high on average. Seven more, on oxygen-covered 3C-SiC, were 0.71 eV too low. Over all 15, the difference between two contacts was 0.51 eV off, which is worse than the 0.41 eV of predicting none, and had the right sign in only 12 of 23 pairs that differ by 0.2 eV or more. Most compounds, and interface energies, are unchecked. The calculated gaps are 0.11 to 0.14 eV under the measured ones in Hara's thesis (Kyoto University). So these values are this method's, and aren't known to be a real contact's.", "properties": {}}, "notes": ["on this polar face the barrier is rough, as the potential's slope in the semiconductor's middle is followed in a straight line to the face", "every interface is clean and at 0 K; the search lets the outer 3 to 4 Å of each crystal mix, which for a reactive metal can take up most or all of the contact, as that may be only 11 Å thick", "the search is short and can miss the lowest arrangement, and the barriers have no image lowering or band bending", "the k-mesh is shifted to leave out the zone's centre, so states at a band's very edge aren't sampled; a negative barrier means that the Fermi level lies in the band, and its size is rough", "VASP supplied the band edges' small steps from the k-mesh to the true extrema, and the spin–orbit shift", "the search could add or remove outer atoms, so the element that meets the contact needn't be the one that usually ends this face"], "electron_barrier_eV": 0.64, "hole_barrier_eV": 2.26, "hse06_band_gap_eV": 2.91, "interface_energy_J_per_m2": 1.24, "interface_energy_with_no_reservoir_J_per_m2": 1.65, "values_are": "means over the cells", "cells_without_a_result": 0, "barrier_standard_error_eV": 0.16, "barrier_standard_error_is": "from the 0.27 eV by which such a contact's cells usually scatter", "chemical_potentials_against_the_elements_eV": {"Si": -0.36, "C": -0.36, "Ru": -0.15, "Sb": -0.15}, "cells": [{"contact_face": "(100)", "contact_strains_percent": [6.8, 6.6], "area_angstrom2": 57.4, "formula": "C56Ru23Sb20Si63", "electron_barrier_eV": 0.71, "hole_barrier_eV": 2.2, "interface_energy_J_per_m2": 1.15, "rough_electron_barrier_at_the_opposite_face_eV": 1.08, "k_mesh": [4, 4, 1], "largest_force_eV_per_angstrom": 0.108, "relaxation_settled": true, "thickest_mixed_layer_angstrom": 0.0, "contact_atoms": 43, "contact_atoms_over_3.6_angstrom_from_the_semiconductors": 30, "structure_from_the_learned_potential": {"lattice_angstrom": [[-1.538, 7.993, 0.0], [-6.153, -5.329, 0.0], [1.147, 2.023, 36.785]], "species": ["Ru", "Ru", "Ru", "Ru", "Sb", "Sb", "Sb", "Sb", "Ru", "Ru", "Ru", "Ru", "Ru", "Ru", "Si", "Si", "Si", "Si", "Si", "Si", "Si", "C", "C", "C", "C", "C", "C", "C", "Si", "Si", "Si", "Si", "Si", "Si", "Si", "C", "C", "C", "C", "C", "C", "C", "Si", "Si", "Si", "Si", "Si", "Si", "Si", "C", "C", "C", "C", "C", "C", "C", "Si", "Si", "Si", "Si", "Si", "Si", "Si", "C", "C", "C", "C", "C", "C", "C", "Si", "Si", "Si", "Si", "Si", "Si", "Si", "C", "C", "C", "C", "C", "C", "C", "Si", "Si", "Si", "Si", "Si", "Si", "Si", "C", "C", "C", "C", "C", "C", "C", "Si", "Si", "Si", "Si", "Si", "Si", "Si", "C", "C", "C", "C", "C", "C", "C", "Si", "Si", "Si", "Si", "Si", "Si", "Si", "C", "C", "C", "C", "C", "C", "C", "Si", "Si", "Si", "Si", "Si", "Si", "Si", "Ru", "Sb", "Sb", "Sb", "Sb", "Ru", "Ru", "Ru", "Ru", "Sb", "Sb", "Sb", "Sb", "Ru", "Ru", "Ru", "Ru", "Sb", "Sb", "Sb", "Sb", "Ru", "Ru", "Ru", "Ru", "Sb", "Sb", "Sb", "Sb"], "cartesian_positions_angstrom": [[-3.454, 2.874, -14.35], [-6.561, 0.086, -14.282], [-5.822, -3.644, -14.186], [-2.417, -0.415, -13.993], [-4.676, -1.458, -13.296], [-2.888, 5.245, -13.315], [-5.797, 2.344, -13.295], [-1.824, 1.688, -12.66], [-3.094, 3.548, -11.229], [-4.528, 0.893, -11.24], [-3.027, -1.767, -11.203], [-6.203, -1.945, -11.225], [-1.53, 6.228, -11.23], [-6.191, 3.674, -11.148], [-1.499, -0.685, -9.774], [-1.534, 4.465, -9.76], [-2.903, 1.676, -9.745], [-4.644, -0.924, -9.757], [-6.101, 1.82, -9.757], [-4.598, 4.46, -9.698], [-6.408, -3.717, -9.711], [-4.623, -0.895, -7.881], [-1.539, 4.442, -7.878], [-3.076, 1.771, -7.864], [-1.534, -0.884, -7.878], [-6.144, 1.779, -7.876], [-4.612, 4.441, -7.841], [-6.167, -3.562, -7.847], [-4.628, -2.673, -7.244], [-3.073, 5.34, -7.246], [-3.075, -0.006, -7.243], [-4.607, 2.659, -7.237], [-6.154, 0.001, -7.245], [-1.543, 2.664, -7.23], [-0.002, -0.006, -7.229], [-4.618, -2.665, -5.35], [-6.154, 0.001, -5.353], [-3.08, -0.003, -5.35], [-4.615, 2.662, -5.347], [0.002, -0.003, -5.341], [-1.542, 2.668, -5.342], [-3.075, 5.332, -5.351], [-6.155, -3.553, -4.717], [-1.54, 4.443, -4.717], [-4.616, -0.889, -4.719], [-6.153, 1.776, -4.715], [-1.539, -0.888, -4.717], [-3.077, 1.775, -4.717], [-4.614, 4.442, -4.721], [-6.153, -3.553, -2.831], [-1.538, 4.441, -2.831], [-4.615, -0.888, -2.831], [-6.153, 1.776, -2.831], [-1.538, -0.888, -2.831], [-3.077, 1.776, -2.831], [-4.615, 4.441, -2.831], [-1.538, 0.888, -2.204], [-3.077, 3.553, -2.204], [-6.153, -1.776, -2.204], [-1.538, 6.217, -2.204], [-3.077, -1.776, -2.204], [-4.615, 0.888, -2.204], [-6.153, 3.553, -2.204], [-1.538, 0.888, -0.317], [-3.077, 3.553, -0.317], [-6.153, -1.776, -0.317], [-1.538, 6.217, -0.317], [-3.077, -1.776, -0.317], [-4.615, 0.888, -0.317], [-6.153, 3.553, -0.317], [-4.615, -2.664, 0.314], [-6.153, 0.0, 0.314], [-3.077, 0.0, 0.314], [-4.615, 2.664, 0.314], [0.0, 0.0, 0.314], [-1.538, 2.664, 0.314], [-3.077, 5.329, 0.314], [-4.615, -2.664, 2.206], [-6.153, 0.0, 2.206], [-3.077, 0.0, 2.206], [-4.615, 2.664, 2.206], [0.0, 0.0, 2.206], [-1.538, 2.664, 2.206], [-3.077, 5.329, 2.206], [-1.538, 0.888, 2.831], [-3.077, 3.553, 2.831], [-6.153, -1.776, 2.831], [-1.538, 6.217, 2.831], [-3.077, -1.776, 2.831], [-4.615, 0.888, 2.831], [-6.153, 3.553, 2.831], [-1.538, 0.889, 4.728], [-3.079, 3.551, 4.726], [-6.153, -1.774, 4.724], [-1.538, 6.217, 4.724], [-3.073, -1.776, 4.726], [-4.617, 0.889, 4.724], [-6.154, 3.557, 4.726], [-6.155, -3.549, 5.345], [-1.541, 4.44, 5.338], [-4.612, -0.889, 5.338], [-6.154, 1.781, 5.339], [-1.535, -0.888, 5.345], [-3.079, 1.774, 5.345], [-4.615, 4.442, 5.348], [-4.609, -0.89, 7.237], [-1.542, 4.437, 7.237], [-6.153, 1.783, 7.237], [-1.529, -0.889, 7.249], [-6.157, -3.543, 7.249], [-3.082, 1.769, 7.248], [-4.614, 4.442, 7.253], [-6.153, 0.0, 7.823], [-1.552, 2.662, 7.864], [-6.149, -5.316, 7.863], [-3.068, -0.009, 7.864], [-3.074, 5.33, 7.867], [-4.616, -2.663, 7.867], [-4.615, 2.665, 7.867], [-6.156, 0.002, 9.685], [-6.14, -5.292, 9.778], [-1.577, 2.661, 9.779], [-3.056, -0.029, 9.778], [-3.076, 5.33, 9.788], [-4.618, 2.665, 9.788], [-4.617, -2.661, 9.788], [-6.154, 1.77, 10.347], [-1.533, 4.446, 10.349], [-4.624, -0.882, 10.35], [-4.616, 4.443, 10.412], [-6.174, -3.508, 10.424], [-1.494, -0.891, 10.424], [-3.106, 1.74, 10.425], [-6.151, 0.004, 11.943], [-3.745, 0.879, 12.879], [-1.958, 6.974, 12.877], [-6.594, -2.521, 12.88], [-4.613, 4.441, 13.047], [-4.528, -1.561, 14.143], [-5.612, 2.189, 14.148], [-2.162, 4.696, 14.131], [-1.534, 0.884, 14.344], [-5.355, -3.892, 15.591], [-2.236, -1.401, 15.578], [-3.169, 2.638, 15.574], [-6.15, 0.001, 15.648], [-4.566, -1.739, 16.945], [-1.546, 0.89, 17.055], [-5.419, 2.248, 16.931], [-2.314, 4.833, 16.914], [-0.747, 3.094, 18.309], [-3.858, 0.499, 18.356], [-4.615, 4.432, 18.314], [-1.544, 7.087, 18.314], [-4.602, -1.791, 19.684], [-1.531, 0.831, 19.805], [-5.418, 2.267, 19.748], [-2.315, 4.859, 19.669], [-5.382, -3.908, 21.097], [-2.344, -1.365, 21.009], [-3.034, 2.656, 21.027], [-6.153, -0.025, 20.924]]}, "structure_relaxed_in_r2scan": {"lattice_angstrom": [[-1.538, 7.993, 0.0], [-6.153, -5.329, 0.0], [1.079, 1.993, 36.796]], "species": ["Ru", "Ru", "Ru", "Ru", "Sb", "Sb", "Sb", "Sb", "Ru", "Ru", "Ru", "Ru", "Ru", "Ru", "Si", "Si", "Si", "Si", "Si", "Si", "Si", "C", "C", "C", "C", "C", "C", "C", "Si", "Si", "Si", "Si", "Si", "Si", "Si", "C", "C", "C", "C", "C", "C", "C", "Si", "Si", "Si", "Si", "Si", "Si", "Si", "C", "C", "C", "C", "C", "C", "C", "Si", "Si", "Si", "Si", "Si", "Si", "Si", "C", "C", "C", "C", "C", "C", "C", "Si", "Si", "Si", "Si", "Si", "Si", "Si", "C", "C", "C", "C", "C", "C", "C", "Si", "Si", "Si", "Si", "Si", "Si", "Si", "C", "C", "C", "C", "C", "C", "C", "Si", "Si", "Si", "Si", "Si", "Si", "Si", "C", "C", "C", "C", "C", "C", "C", "Si", "Si", "Si", "Si", "Si", "Si", "Si", "C", "C", "C", "C", "C", "C", "C", "Si", "Si", "Si", "Si", "Si", "Si", "Si", "Ru", "Sb", "Sb", "Sb", "Sb", "Ru", "Ru", "Ru", "Ru", "Sb", "Sb", "Sb", "Sb", "Ru", "Ru", "Ru", "Ru", "Sb", "Sb", "Sb", "Sb", "Ru", "Ru", "Ru", "Ru", "Sb", "Sb", "Sb", "Sb"], "cartesian_positions_angstrom": [[-3.394, 2.836, -14.341], [-6.583, 0.15, -14.184], [-5.764, -3.676, -14.184], [-2.418, -0.453, -14.067], [-4.682, -1.436, -13.309], [-2.891, 5.237, -13.304], [-5.73, 2.365, -13.313], [-1.802, 1.604, -12.699], [-3.055, 3.498, -11.244], [-4.527, 0.929, -11.221], [-3.013, -1.686, -11.221], [-6.204, -1.989, -11.222], [-1.557, 6.258, -11.212], [-6.234, 3.63, -11.151], [-1.504, -0.693, -9.754], [-1.526, 4.454, -9.774], [-2.908, 1.681, -9.734], [-4.659, -0.906, -9.77], [-6.119, 1.807, -9.738], [-4.605, 4.467, -9.764], [-6.386, -3.725, -9.698], [-4.63, -0.895, -7.884], [-1.54, 4.443, -7.88], [-3.071, 1.768, -7.853], [-1.536, -0.874, -7.86], [-6.147, 1.777, -7.861], [-4.612, 4.445, -7.878], [-6.174, -3.568, -7.832], [-4.625, -2.674, -7.259], [-3.077, 5.338, -7.259], [-3.081, -0.008, -7.237], [-4.608, 2.667, -7.251], [-6.157, -0.002, -7.244], [-1.544, 2.666, -7.222], [-0.002, -0.005, -7.213], [-4.616, -2.665, -5.353], [-6.154, -0.001, -5.346], [-3.081, -0.003, -5.341], [-4.614, 2.666, -5.349], [0.002, -0.004, -5.328], [-1.541, 2.669, -5.333], [-3.076, 5.331, -5.353], [-6.152, -3.552, -4.72], [-1.541, 4.444, -4.72], [-4.617, -0.892, -4.722], [-6.15, 1.775, -4.719], [-1.54, -0.891, -4.72], [-3.079, 1.776, -4.72], [-4.615, 4.442, -4.726], [-6.153, -3.553, -2.831], [-1.538, 4.441, -2.831], [-4.615, -0.888, -2.831], [-6.153, 1.776, -2.831], [-1.538, -0.888, -2.831], [-3.077, 1.776, -2.831], [-4.615, 4.441, -2.831], [-1.538, 0.888, -2.204], [-3.077, 3.553, -2.204], [-6.153, -1.776, -2.204], [-1.538, 6.217, -2.204], [-3.077, -1.776, -2.204], [-4.615, 0.888, -2.204], [-6.153, 3.553, -2.204], [-1.538, 0.888, -0.317], [-3.077, 3.553, -0.317], [-6.153, -1.776, -0.317], [-1.538, 6.217, -0.317], [-3.077, -1.776, -0.317], [-4.615, 0.888, -0.317], [-6.153, 3.553, -0.317], [-4.615, -2.664, 0.314], [-6.153, 0.0, 0.314], [-3.077, 0.0, 0.314], [-4.615, 2.664, 0.314], [0.0, 0.0, 0.314], [-1.538, 2.664, 0.314], [-3.077, 5.329, 0.314], [-4.615, -2.664, 2.206], [-6.153, 0.0, 2.206], [-3.077, 0.0, 2.206], [-4.615, 2.664, 2.206], [0.0, 0.0, 2.206], [-1.538, 2.664, 2.206], [-3.077, 5.329, 2.206], [-1.538, 0.888, 2.831], [-3.077, 3.553, 2.831], [-6.153, -1.776, 2.831], [-1.538, 6.217, 2.831], [-3.077, -1.776, 2.831], [-4.615, 0.888, 2.831], [-6.153, 3.553, 2.831], [-1.538, 0.888, 4.723], [-3.078, 3.55, 4.722], [-6.152, -1.776, 4.718], [-1.536, 6.217, 4.718], [-3.072, -1.777, 4.722], [-4.615, 0.887, 4.718], [-6.153, 3.556, 4.722], [-6.154, -3.549, 5.348], [-1.539, 4.44, 5.342], [-4.612, -0.89, 5.342], [-6.152, 1.778, 5.342], [-1.533, -0.89, 5.348], [-3.078, 1.773, 5.348], [-4.614, 4.44, 5.351], [-4.61, -0.891, 7.23], [-1.539, 4.439, 7.23], [-6.151, 1.778, 7.231], [-1.525, -0.891, 7.24], [-6.155, -3.545, 7.241], [-3.08, 1.768, 7.241], [-4.612, 4.44, 7.245], [-6.151, -0.001, 7.842], [-1.55, 2.662, 7.869], [-6.144, -5.316, 7.869], [-3.064, -0.014, 7.866], [-3.071, 5.327, 7.876], [-4.612, -2.664, 7.874], [-4.614, 2.662, 7.875], [-6.15, -0.003, 9.698], [-6.134, -5.295, 9.771], [-1.572, 2.658, 9.771], [-3.049, -0.034, 9.766], [-3.07, 5.324, 9.784], [-4.614, 2.664, 9.784], [-4.609, -2.664, 9.783], [-6.151, 1.775, 10.353], [-1.535, 4.436, 10.36], [-4.609, -0.889, 10.349], [-4.611, 4.441, 10.424], [-6.168, -3.508, 10.42], [-1.484, -0.898, 10.426], [-3.103, 1.735, 10.416], [-6.144, 0.0, 11.902], [-3.724, 0.867, 12.856], [-1.967, 6.966, 12.884], [-6.596, -2.554, 12.883], [-4.606, 4.447, 13.041], [-4.535, -1.516, 14.072], [-5.618, 2.14, 14.101], [-2.089, 4.639, 14.008], [-1.541, 0.842, 14.386], [-5.355, -3.904, 15.554], [-2.263, -1.392, 15.631], [-3.207, 2.624, 15.487], [-6.164, 0.014, 15.78], [-4.556, -1.779, 16.909], [-1.581, 1.025, 17.068], [-5.386, 2.359, 16.969], [-2.385, 4.751, 16.832], [-0.778, 3.133, 18.436], [-3.87, 0.5, 18.302], [-4.595, 4.452, 18.42], [-1.579, 7.134, 18.169], [-4.605, -1.75, 19.689], [-1.547, 0.769, 19.831], [-5.467, 2.186, 19.775], [-2.266, 5.035, 19.658], [-5.393, -3.937, 21.051], [-2.364, -1.36, 21.11], [-3.061, 2.679, 20.928], [-6.155, -0.037, 21.042]]}}, {"contact_face": "(001)", "contact_strains_percent": [4.7, -7.0], "area_angstrom2": 65.6, "formula": "C72Ru27Sb24Si80", "electron_barrier_eV": 0.59, "hole_barrier_eV": 2.32, "interface_energy_J_per_m2": 1.56, "rough_electron_barrier_at_the_opposite_face_eV": 1.31, "k_mesh": [4, 4, 1], "largest_force_eV_per_angstrom": 0.116, "relaxation_settled": true, "thickest_mixed_layer_angstrom": 0.0, "contact_atoms": 51, "contact_atoms_over_3.6_angstrom_from_the_semiconductors": 35, "structure_from_the_learned_potential": {"lattice_angstrom": [[6.153, 0.0, 0.0], [0.0, 10.658, 0.0], [-2.48, -0.705, 39.105]], "species": ["Sb", "Sb", "Sb", "Sb", "Sb", "Sb", "Ru", "Ru", "Ru", "Ru", "Ru", "Ru", "Si", "Si", "Si", "Si", "Si", "Si", "Si", "Si", "C", "C", "C", "C", "C", "C", "C", "C", "Si", "Si", "Si", "Si", "Si", "Si", "Si", "Si", "C", "C", "C", "C", "C", "C", "C", "C", "Si", "Si", "Si", "Si", "Si", "Si", "Si", "Si", "C", "C", "C", "C", "C", "C", "C", "C", "Si", "Si", "Si", "Si", "Si", "Si", "Si", "Si", "C", "C", "C", "C", "C", "C", "C", "C", "Si", "Si", "Si", "Si", "Si", "Si", "Si", "Si", "C", "C", "C", "C", "C", "C", "C", "C", "Si", "Si", "Si", "Si", "Si", "Si", "Si", "Si", "C", "C", "C", "C", "C", "C", "C", "C", "Si", "Si", "Si", "Si", "Si", "Si", "Si", "Si", "C", "C", "C", "C", "C", "C", "C", "C", "Si", "Si", "Si", "Si", "Si", "Si", "Si", "Si", "C", "C", "C", "C", "C", "C", "C", "C", "Si", "Si", "Si", "Si", "Si", "Si", "Si", "Si", "C", "C", "C", "C", "C", "C", "C", "C", "Si", "Si", "Si", "Si", "Si", "Si", "Si", "Si", "Ru", "Ru", "Ru", "Sb", "Sb", "Sb", "Sb", "Sb", "Sb", "Ru", "Ru", "Ru", "Ru", "Ru", "Ru", "Sb", "Sb", "Sb", "Sb", "Sb", "Sb", "Ru", "Ru", "Ru", "Ru", "Ru", "Ru", "Sb", "Sb", "Sb", "Sb", "Sb", "Sb", "Ru", "Ru", "Ru", "Ru", "Ru", "Ru"], "cartesian_positions_angstrom": [[1.131, 10.594, -16.074], [0.83, 3.53, -16.009], [0.973, 6.947, -15.981], [4.439, 1.634, -15.272], [4.327, 5.287, -15.249], [4.732, 8.767, -15.013], [2.821, 7.26, -13.814], [2.949, 10.469, -13.796], [1.887, 2.477, -13.75], [6.018, 0.111, -13.706], [5.913, 6.703, -13.614], [4.89, 3.452, -13.525], [0.138, 8.762, -12.453], [4.446, 1.184, -12.352], [4.212, 5.906, -12.265], [2.886, 8.85, -12.224], [1.497, 0.828, -12.216], [1.598, 5.993, -12.202], [0.542, 3.787, -12.212], [3.038, 3.719, -12.153], [6.152, 8.857, -10.495], [4.576, 0.939, -10.445], [3.076, 8.868, -10.39], [4.56, 6.173, -10.397], [1.522, 0.866, -10.364], [0.093, 3.581, -10.358], [1.545, 6.229, -10.332], [3.083, 3.544, -10.292], [4.627, 9.791, -9.852], [6.121, 7.089, -9.822], [6.142, 1.795, -9.786], [1.512, 9.742, -9.77], [4.649, 4.421, -9.742], [3.071, 7.092, -9.725], [3.058, 1.773, -9.73], [1.575, 4.466, -9.661], [4.619, 9.777, -7.933], [6.138, 7.105, -7.907], [1.527, 9.756, -7.888], [6.146, 1.779, -7.889], [4.632, 4.436, -7.857], [3.078, 7.109, -7.854], [3.067, 1.768, -7.856], [1.551, 4.449, -7.807], [6.146, 0.001, -7.256], [4.618, 8.004, -7.254], [3.075, 10.646, -7.254], [1.525, 7.985, -7.244], [4.613, 2.66, -7.23], [0.002, 5.339, -7.221], [1.531, 2.661, -7.22], [3.095, 5.332, -7.21], [-0.004, -0.001, -5.358], [3.076, -0.008, -5.358], [1.534, 2.66, -5.336], [-0.001, 5.335, -5.335], [4.613, 2.663, -5.341], [3.084, 5.331, -5.329], [1.533, 7.99, -5.351], [4.616, 8.0, -5.356], [4.614, 9.77, -4.722], [1.536, 9.767, -4.725], [6.15, 1.772, -4.716], [4.618, 4.44, -4.712], [3.075, 1.771, -4.72], [1.539, 4.442, -4.715], [6.15, 7.109, -4.716], [3.078, 7.11, -4.72], [4.615, 9.77, -2.831], [1.538, 9.77, -2.831], [6.153, 1.776, -2.831], [4.615, 4.441, -2.831], [3.077, 1.776, -2.831], [1.538, 4.441, -2.831], [6.153, 7.105, -2.831], [3.077, 7.105, -2.831], [3.077, 8.882, -2.204], [6.153, 8.882, -2.204], [4.615, 0.888, -2.204], [3.077, 3.553, -2.204], [1.538, 0.888, -2.204], [6.153, 3.553, -2.204], [4.615, 6.217, -2.204], [1.538, 6.217, -2.204], [3.077, 8.882, -0.317], [6.153, 8.882, -0.317], [4.615, 0.888, -0.317], [3.077, 3.553, -0.317], [1.538, 0.888, -0.317], [6.153, 3.553, -0.317], [4.615, 6.217, -0.317], [1.538, 6.217, -0.317], [0.0, 0.0, 0.314], [3.077, 0.0, 0.314], [1.538, 2.664, 0.314], [0.0, 5.329, 0.314], [4.615, 2.664, 0.314], [3.077, 5.329, 0.314], [1.538, 7.993, 0.314], [4.615, 7.993, 0.314], [0.0, 0.0, 2.206], [3.077, 0.0, 2.206], [1.538, 2.664, 2.206], [0.0, 5.329, 2.206], [4.615, 2.664, 2.206], [3.077, 5.329, 2.206], [1.538, 7.993, 2.206], [4.615, 7.993, 2.206], [3.077, 8.882, 2.831], [6.153, 8.882, 2.831], [4.615, 0.888, 2.831], [3.077, 3.553, 2.831], [1.538, 0.888, 2.831], [6.153, 3.553, 2.831], [4.615, 6.217, 2.831], [1.538, 6.217, 2.831], [3.077, 8.884, 4.717], [6.154, 8.878, 4.719], [4.615, 0.897, 4.732], [3.078, 3.553, 4.732], [1.537, 0.893, 4.731], [6.154, 3.554, 4.731], [4.614, 6.214, 4.724], [1.538, 6.209, 4.721], [4.617, 9.774, 5.33], [1.538, 9.77, 5.331], [6.154, 1.785, 5.36], [4.616, 4.438, 5.353], [3.073, 1.782, 5.36], [1.54, 4.435, 5.355], [6.156, 7.097, 5.333], [3.072, 7.104, 5.328], [4.622, 9.775, 7.218], [3.067, 7.109, 7.218], [1.538, 9.77, 7.223], [0.005, 7.092, 7.227], [4.614, 4.44, 7.26], [1.544, 4.433, 7.266], [-0.002, 1.792, 7.274], [3.068, 1.778, 7.276], [4.617, 7.989, 7.803], [1.529, 8.0, 7.832], [3.079, 10.647, 7.842], [3.076, 5.342, 7.855], [0.008, 0.008, 7.846], [0.008, 5.318, 7.877], [4.604, 2.665, 7.904], [1.536, 2.668, 7.928], [4.635, 7.988, 9.68], [3.056, 10.64, 9.713], [3.079, 5.355, 9.726], [1.539, 8.013, 9.742], [0.003, 0.017, 9.75], [0.012, 5.308, 9.803], [4.583, 2.663, 9.849], [1.524, 2.668, 9.898], [4.645, 9.742, 10.274], [-0.013, 7.091, 10.331], [3.096, 7.178, 10.339], [4.601, 4.467, 10.376], [1.504, 9.794, 10.395], [6.123, 1.756, 10.453], [3.057, 1.709, 10.465], [1.578, 4.479, 10.485], [3.125, 5.579, 11.974], [3.266, 10.447, 11.96], [1.239, 8.038, 12.046], [4.813, 8.113, 12.817], [5.172, 1.331, 12.929], [5.071, 4.217, 13.118], [1.858, 2.788, 13.948], [1.445, 6.195, 13.937], [1.496, 9.978, 13.876], [3.224, 8.106, 14.812], [3.366, 0.79, 14.84], [3.32, 4.747, 14.918], [0.229, 8.139, 15.17], [0.244, 1.078, 15.296], [0.25, 4.437, 15.432], [4.65, 6.411, 16.332], [4.652, 9.817, 16.352], [4.488, 2.744, 16.265], [2.064, 8.138, 17.199], [2.09, 0.913, 17.237], [2.091, 4.572, 17.371], [0.309, 6.451, 18.156], [0.291, 9.828, 18.214], [0.278, 2.672, 18.08], [3.388, 6.489, 18.766], [3.359, 9.805, 18.812], [3.356, 2.66, 18.725], [5.199, 8.103, 19.787], [5.162, 0.976, 19.657], [5.121, 4.542, 19.502], [1.547, 6.335, 20.6], [1.504, 9.846, 20.748], [1.51, 2.785, 20.523], [3.355, 8.07, 21.64], [3.273, 1.011, 21.509], [3.315, 4.552, 21.47], [0.295, 7.933, 22.258], [0.125, 1.2, 22.102], [0.161, 4.54, 21.971]]}, "structure_relaxed_in_r2scan": {"lattice_angstrom": [[6.153, 0.0, 0.0], [0.0, 10.658, 0.0], [-2.561, -0.715, 39.12]], "species": ["Sb", "Sb", "Sb", "Sb", "Sb", "Sb", "Ru", "Ru", "Ru", "Ru", "Ru", "Ru", "Si", "Si", "Si", "Si", "Si", "Si", "Si", "Si", "C", "C", "C", "C", "C", "C", "C", "C", "Si", "Si", "Si", "Si", "Si", "Si", "Si", "Si", "C", "C", "C", "C", "C", "C", "C", "C", "Si", "Si", "Si", "Si", "Si", "Si", "Si", "Si", "C", "C", "C", "C", "C", "C", "C", "C", "Si", "Si", "Si", "Si", "Si", "Si", "Si", "Si", "C", "C", "C", "C", "C", "C", "C", "C", "Si", "Si", "Si", "Si", "Si", "Si", "Si", "Si", "C", "C", "C", "C", "C", "C", "C", "C", "Si", "Si", "Si", "Si", "Si", "Si", "Si", "Si", "C", "C", "C", "C", "C", "C", "C", "C", "Si", "Si", "Si", "Si", "Si", "Si", "Si", "Si", "C", "C", "C", "C", "C", "C", "C", "C", "Si", "Si", "Si", "Si", "Si", "Si", "Si", "Si", "C", "C", "C", "C", "C", "C", "C", "C", "Si", "Si", "Si", "Si", "Si", "Si", "Si", "Si", "C", "C", "C", "C", "C", "C", "C", "C", "Si", "Si", "Si", "Si", "Si", "Si", "Si", "Si", "Ru", "Ru", "Ru", "Sb", "Sb", "Sb", "Sb", "Sb", "Sb", "Ru", "Ru", "Ru", "Ru", "Ru", "Ru", "Sb", "Sb", "Sb", "Sb", "Sb", "Sb", "Ru", "Ru", "Ru", "Ru", "Ru", "Ru", "Sb", "Sb", "Sb", "Sb", "Sb", "Sb", "Ru", "Ru", "Ru", "Ru", "Ru", "Ru"], "cartesian_positions_angstrom": [[1.09, 10.613, -16.139], [0.984, 3.565, -15.988], [1.028, 6.957, -15.983], [4.514, 1.68, -15.3], [4.428, 5.304, -15.249], [4.822, 8.783, -15.014], [2.924, 7.197, -13.879], [2.986, 10.479, -13.895], [1.954, 2.389, -13.752], [6.023, 0.145, -13.765], [5.996, 6.774, -13.628], [4.847, 3.459, -13.49], [0.245, 8.822, -12.355], [4.467, 1.172, -12.372], [4.325, 5.954, -12.28], [2.726, 8.849, -12.264], [1.502, 0.702, -12.235], [1.606, 6.021, -12.217], [0.534, 3.722, -12.218], [2.998, 3.744, -12.166], [6.131, 8.863, -10.435], [4.569, 0.932, -10.458], [3.067, 8.863, -10.408], [4.564, 6.17, -10.396], [1.524, 0.845, -10.378], [0.093, 3.571, -10.36], [1.544, 6.222, -10.337], [3.07, 3.551, -10.303], [4.604, 9.783, -9.851], [6.123, 7.094, -9.811], [6.143, 1.78, -9.8], [1.512, 9.73, -9.754], [4.643, 4.419, -9.753], [3.07, 7.099, -9.744], [3.052, 1.771, -9.752], [1.57, 4.464, -9.662], [4.608, 9.778, -7.922], [6.139, 7.101, -7.894], [1.528, 9.758, -7.872], [6.144, 1.773, -7.895], [4.63, 4.433, -7.861], [3.078, 7.108, -7.86], [3.063, 1.769, -7.866], [1.547, 4.45, -7.807], [6.141, -0.002, -7.26], [4.614, 8.005, -7.258], [3.072, 10.65, -7.253], [1.527, 7.985, -7.246], [4.61, 2.658, -7.243], [-0.001, 5.338, -7.224], [1.53, 2.66, -7.233], [3.093, 5.334, -7.221], [-0.005, 0.002, -5.356], [3.075, -0.002, -5.352], [1.534, 2.662, -5.34], [-0.002, 5.336, -5.334], [4.613, 2.664, -5.346], [3.085, 5.333, -5.333], [1.534, 7.992, -5.348], [4.615, 8.002, -5.354], [4.613, 9.772, -4.724], [1.535, 9.769, -4.728], [6.15, 1.774, -4.721], [4.618, 4.441, -4.717], [3.075, 1.773, -4.723], [1.539, 4.443, -4.721], [6.15, 7.11, -4.72], [3.078, 7.11, -4.723], [4.615, 9.77, -2.831], [1.538, 9.77, -2.831], [6.153, 1.776, -2.831], [4.615, 4.441, -2.831], [3.077, 1.776, -2.831], [1.538, 4.441, -2.831], [6.153, 7.105, -2.831], [3.077, 7.105, -2.831], [3.077, 8.882, -2.204], [6.153, 8.882, -2.204], [4.615, 0.888, -2.204], [3.077, 3.553, -2.204], [1.538, 0.888, -2.204], [6.153, 3.553, -2.204], [4.615, 6.217, -2.204], [1.538, 6.217, -2.204], [3.077, 8.882, -0.317], [6.153, 8.882, -0.317], [4.615, 0.888, -0.317], [3.077, 3.553, -0.317], [1.538, 0.888, -0.317], [6.153, 3.553, -0.317], [4.615, 6.217, -0.317], [1.538, 6.217, -0.317], [0.0, 0.0, 0.314], [3.077, 0.0, 0.314], [1.538, 2.664, 0.314], [0.0, 5.329, 0.314], [4.615, 2.664, 0.314], [3.077, 5.329, 0.314], [1.538, 7.993, 0.314], [4.615, 7.993, 0.314], [0.0, 0.0, 2.206], [3.077, 0.0, 2.206], [1.538, 2.664, 2.206], [0.0, 5.329, 2.206], [4.615, 2.664, 2.206], [3.077, 5.329, 2.206], [1.538, 7.993, 2.206], [4.615, 7.993, 2.206], [3.077, 8.882, 2.831], [6.153, 8.882, 2.831], [4.615, 0.888, 2.831], [3.077, 3.553, 2.831], [1.538, 0.888, 2.831], [6.153, 3.553, 2.831], [4.615, 6.217, 2.831], [1.538, 6.217, 2.831], [3.079, 8.882, 4.715], [6.156, 8.879, 4.717], [4.617, 0.895, 4.726], [3.079, 3.551, 4.73], [1.539, 0.892, 4.729], [6.155, 3.554, 4.728], [4.614, 6.213, 4.723], [1.54, 6.209, 4.718], [4.619, 9.776, 5.331], [1.541, 9.771, 5.338], [6.156, 1.784, 5.362], [4.618, 4.438, 5.359], [3.077, 1.78, 5.363], [1.542, 4.436, 5.358], [6.158, 7.098, 5.334], [3.072, 7.105, 5.333], [4.623, 9.776, 7.211], [3.067, 7.108, 7.22], [1.543, 9.771, 7.226], [0.006, 7.094, 7.222], [4.619, 4.438, 7.262], [1.548, 4.434, 7.261], [0.004, 1.788, 7.266], [3.077, 1.775, 7.271], [4.619, 7.996, 7.804], [1.528, 8.002, 7.842], [3.084, 10.647, 7.861], [3.08, 5.34, 7.87], [0.008, 0.006, 7.857], [0.014, 5.321, 7.886], [4.613, 2.66, 7.915], [1.543, 2.665, 7.933], [4.634, 7.991, 9.667], [3.083, 10.635, 9.725], [3.083, 5.34, 9.735], [1.532, 8.004, 9.74], [0.011, 0.009, 9.747], [0.025, 5.306, 9.8], [4.607, 2.655, 9.846], [1.541, 2.66, 9.881], [4.66, 9.735, 10.312], [-0.022, 7.086, 10.338], [3.093, 7.166, 10.296], [4.615, 4.454, 10.371], [1.514, 9.789, 10.388], [6.15, 1.743, 10.473], [3.071, 1.713, 10.464], [1.581, 4.453, 10.512], [3.19, 5.588, 11.952], [3.23, 10.479, 11.96], [1.209, 8.063, 12.054], [4.789, 8.021, 12.798], [5.157, 1.327, 12.925], [5.115, 4.185, 13.098], [1.816, 2.811, 13.869], [1.454, 6.21, 13.908], [1.438, 10.024, 13.861], [3.225, 8.193, 14.814], [3.331, 0.81, 14.838], [3.304, 4.743, 14.868], [0.22, 8.139, 15.157], [0.236, 1.12, 15.317], [0.236, 4.463, 15.415], [4.611, 6.408, 16.315], [4.671, 9.868, 16.338], [4.468, 2.775, 16.276], [2.052, 8.151, 17.181], [2.121, 0.939, 17.278], [2.024, 4.62, 17.315], [0.274, 6.519, 18.141], [0.266, 9.845, 18.234], [0.26, 2.657, 18.073], [3.371, 6.472, 18.749], [3.336, 9.736, 18.826], [3.33, 2.839, 18.716], [5.208, 8.118, 19.813], [5.1, 1.004, 19.623], [5.171, 4.572, 19.507], [1.528, 6.344, 20.591], [1.532, 9.856, 20.78], [1.43, 2.805, 20.486], [3.338, 7.993, 21.596], [3.251, 1.183, 21.469], [3.297, 4.512, 21.485], [0.282, 7.937, 22.28], [0.103, 1.155, 22.097], [0.175, 4.571, 21.984]]}}, {"contact_face": "(100)", "contact_strains_percent": [-6.7, -7.0], "area_angstrom2": 65.6, "formula": "C64Ru34Sb30Si72", "electron_barrier_eV": 0.64, "hole_barrier_eV": 2.27, "interface_energy_J_per_m2": 1.0, "rough_electron_barrier_at_the_opposite_face_eV": 0.98, "k_mesh": [4, 4, 1], "largest_force_eV_per_angstrom": 0.117, "relaxation_settled": true, "thickest_mixed_layer_angstrom": 0.0, "contact_atoms": 64, "contact_atoms_over_3.6_angstrom_from_the_semiconductors": 48, "structure_from_the_learned_potential": {"lattice_angstrom": [[6.153, 0.0, 0.0], [0.0, 10.658, 0.0], [-1.108, -0.533, 39.847]], "species": ["Ru", "Ru", "Ru", "Ru", "Ru", "Ru", "Sb", "Sb", "Sb", "Sb", "Sb", "Sb", "Ru", "Ru", "Ru", "Ru", "Ru", "Ru", "Ru", "Si", "Si", "Si", "Si", "Si", "Si", "Si", "Si", "C", "C", "C", "C", "C", "C", "C", "C", "Si", "Si", "Si", "Si", "Si", "Si", "Si", "Si", "C", "C", "C", "C", "C", "C", "C", "C", "Si", "Si", "Si", "Si", "Si", "Si", "Si", "Si", "C", "C", "C", "C", "C", "C", "C", "C", "Si", "Si", "Si", "Si", "Si", "Si", "Si", "Si", "C", "C", "C", "C", "C", "C", "C", "C", "Si", "Si", "Si", "Si", "Si", "Si", "Si", "Si", "C", "C", "C", "C", "C", "C", "C", "C", "Si", "Si", "Si", "Si", "Si", "Si", "Si", "Si", "C", "C", "C", "C", "C", "C", "C", "C", "Si", "Si", "Si", "Si", "Si", "Si", "Si", "Si", "C", "C", "C", "C", "C", "C", "C", "C", "Si", "Si", "Si", "Si", "Si", "Si", "Si", "Si", "C", "C", "C", "C", "C", "C", "C", "C", "Si", "Si", "Si", "Si", "Si", "Si", "Si", "Si", "Ru", "Ru", "Ru", "Sb", "Sb", "Sb", "Sb", "Sb", "Sb", "Ru", "Ru", "Ru", "Ru", "Ru", "Ru", "Sb", "Sb", "Sb", "Sb", "Sb", "Sb", "Ru", "Ru", "Ru", "Ru", "Ru", "Ru", "Sb", "Sb", "Sb", "Sb", "Sb", "Sb", "Ru", "Ru", "Ru", "Ru", "Ru", "Ru", "Sb", "Sb", "Sb", "Sb", "Sb", "Sb"], "cartesian_positions_angstrom": [[0.432, 1.009, -15.154], [0.405, 4.216, -15.168], [0.37, 8.48, -14.918], [4.195, 6.297, -14.876], [4.214, 10.258, -14.838], [4.246, 2.5, -15.068], [1.592, 6.28, -13.897], [1.942, 2.716, -13.639], [1.885, 10.02, -13.437], [4.596, 8.207, -13.213], [4.769, 4.385, -13.25], [5.188, 1.137, -12.913], [1.461, 0.968, -11.233], [1.535, 6.208, -11.219], [3.045, 3.5, -11.236], [0.088, 8.849, -11.216], [0.062, 3.486, -11.187], [3.082, 8.908, -11.164], [4.592, 6.251, -11.238], [3.236, 1.658, -9.795], [4.671, 9.938, -9.781], [4.624, 4.404, -9.748], [1.58, 4.469, -9.723], [5.907, 1.633, -9.735], [3.028, 7.104, -9.726], [0.014, 7.085, -9.737], [1.543, 9.858, -9.695], [3.08, 1.766, -7.895], [4.617, 4.438, -7.873], [1.544, 4.438, -7.857], [4.624, 9.772, -7.881], [3.071, 7.105, -7.856], [-0.004, 7.103, -7.864], [6.138, 1.769, -7.863], [1.536, 9.786, -7.841], [1.536, 2.646, -7.269], [4.612, 8.003, -7.248], [3.08, 5.326, -7.23], [0.001, 5.324, -7.234], [4.607, 2.656, -7.235], [3.09, 0.004, -7.234], [1.533, 8.0, -7.232], [6.144, 0.005, -7.216], [-0.002, -0.0, -5.334], [3.079, -0.0, -5.345], [1.538, 2.66, -5.363], [-0.001, 5.329, -5.347], [4.61, 2.666, -5.346], [3.078, 5.329, -5.344], [1.536, 7.994, -5.345], [4.613, 7.995, -5.353], [4.614, 9.77, -4.712], [1.539, 9.772, -4.713], [6.153, 1.778, -4.718], [4.615, 4.439, -4.714], [3.074, 1.777, -4.718], [1.538, 4.435, -4.72], [6.151, 7.106, -4.716], [3.077, 7.106, -4.716], [4.615, 9.77, -2.831], [1.538, 9.77, -2.831], [6.153, 1.776, -2.831], [4.615, 4.441, -2.831], [3.077, 1.776, -2.831], [1.538, 4.441, -2.831], [6.153, 7.105, -2.831], [3.077, 7.105, -2.831], [3.077, 8.882, -2.204], [6.153, 8.882, -2.204], [4.615, 0.888, -2.204], [3.077, 3.553, -2.204], [1.538, 0.888, -2.204], [6.153, 3.553, -2.204], [4.615, 6.217, -2.204], [1.538, 6.217, -2.204], [3.077, 8.882, -0.317], [6.153, 8.882, -0.317], [4.615, 0.888, -0.317], [3.077, 3.553, -0.317], [1.538, 0.888, -0.317], [6.153, 3.553, -0.317], [4.615, 6.217, -0.317], [1.538, 6.217, -0.317], [0.0, 0.0, 0.314], [3.077, 0.0, 0.314], [1.538, 2.664, 0.314], [0.0, 5.329, 0.314], [4.615, 2.664, 0.314], [3.077, 5.329, 0.314], [1.538, 7.993, 0.314], [4.615, 7.993, 0.314], [0.0, 0.0, 2.206], [3.077, 0.0, 2.206], [1.538, 2.664, 2.206], [0.0, 5.329, 2.206], [4.615, 2.664, 2.206], [3.077, 5.329, 2.206], [1.538, 7.993, 2.206], [4.615, 7.993, 2.206], [3.077, 8.882, 2.831], [6.153, 8.882, 2.831], [4.615, 0.888, 2.831], [3.077, 3.553, 2.831], [1.538, 0.888, 2.831], [6.153, 3.553, 2.831], [4.615, 6.217, 2.831], [1.538, 6.217, 2.831], [3.074, 8.887, 4.721], [6.151, 8.88, 4.722], [4.616, 0.891, 4.73], [3.078, 3.55, 4.726], [1.538, 0.894, 4.731], [6.153, 3.552, 4.727], [4.616, 6.212, 4.721], [1.542, 6.216, 4.721], [4.614, 9.771, 5.34], [1.532, 9.774, 5.341], [6.152, 1.781, 5.358], [4.615, 4.435, 5.346], [3.079, 1.778, 5.356], [1.54, 4.438, 5.341], [6.153, 7.1, 5.335], [3.081, 7.108, 5.329], [3.09, 7.115, 7.219], [0.002, 7.096, 7.23], [1.522, 9.778, 7.237], [4.61, 9.772, 7.238], [1.544, 4.438, 7.24], [4.612, 4.434, 7.251], [3.082, 1.775, 7.268], [6.15, 1.789, 7.269], [1.544, 7.991, 7.824], [4.628, 7.998, 7.85], [3.078, 5.345, 7.836], [3.068, 10.647, 7.855], [6.155, 5.316, 7.856], [6.134, 0.012, 7.875], [1.546, 2.666, 7.884], [4.613, 2.668, 7.911], [1.538, 7.991, 9.713], [3.082, 5.37, 9.702], [3.067, 10.631, 9.731], [4.621, 8.007, 9.739], [6.163, 5.292, 9.77], [6.116, 0.035, 9.797], [1.558, 2.664, 9.807], [4.61, 2.677, 9.879], [0.04, 7.077, 10.306], [1.475, 9.744, 10.301], [3.069, 7.172, 10.384], [1.577, 4.45, 10.372], [4.619, 9.783, 10.456], [4.582, 4.491, 10.404], [0.019, 1.801, 10.455], [3.074, 1.72, 10.438], [2.836, 10.542, 11.982], [3.004, 5.441, 11.955], [4.929, 7.958, 11.996], [0.556, 5.681, 13.088], [0.616, 9.408, 13.238], [0.975, 1.82, 13.004], [3.889, 3.728, 13.667], [3.974, 0.584, 14.108], [3.529, 7.428, 14.056], [6.228, 3.644, 14.776], [6.121, 7.438, 14.918], [6.263, 0.651, 15.168], [2.327, 5.356, 15.041], [2.381, 9.468, 15.158], [2.405, 2.307, 15.305], [4.768, 5.524, 16.152], [4.858, 9.306, 16.341], [4.777, 2.318, 16.615], [1.516, 4.018, 17.143], [1.688, 7.401, 16.828], [1.792, 0.458, 17.288], [5.405, 4.238, 18.411], [5.47, 7.262, 18.056], [5.449, 0.395, 18.308], [3.115, 5.772, 18.322], [3.112, 9.03, 18.288], [3.038, 2.449, 18.552], [0.85, 5.875, 19.71], [0.683, 9.119, 19.428], [0.562, 2.287, 19.686], [3.719, 4.172, 20.502], [3.943, 7.464, 20.251], [3.66, 0.327, 20.186], [6.18, 4.225, 21.588], [6.204, 7.603, 21.634], [6.125, 0.169, 21.347], [2.404, 6.052, 21.871], [2.349, 9.103, 21.552], [2.362, 2.188, 21.557], [4.811, 5.881, 23.076], [4.624, 9.339, 22.837], [4.824, 2.144, 22.597], [1.738, 3.931, 23.558], [1.683, 7.738, 23.797], [1.603, 0.403, 23.351]]}, "structure_relaxed_in_r2scan": {"lattice_angstrom": [[6.153, 0.0, 0.0], [0.0, 10.658, 0.0], [-1.103, -0.544, 39.824]], "species": ["Ru", "Ru", "Ru", "Ru", "Ru", "Ru", "Sb", "Sb", "Sb", "Sb", "Sb", "Sb", "Ru", "Ru", "Ru", "Ru", "Ru", "Ru", "Ru", "Si", "Si", "Si", "Si", "Si", "Si", "Si", "Si", "C", "C", "C", "C", "C", "C", "C", "C", "Si", "Si", "Si", "Si", "Si", "Si", "Si", "Si", "C", "C", "C", "C", "C", "C", "C", "C", "Si", "Si", "Si", "Si", "Si", "Si", "Si", "Si", "C", "C", "C", "C", "C", "C", "C", "C", "Si", "Si", "Si", "Si", "Si", "Si", "Si", "Si", "C", "C", "C", "C", "C", "C", "C", "C", "Si", "Si", "Si", "Si", "Si", "Si", "Si", "Si", "C", "C", "C", "C", "C", "C", "C", "C", "Si", "Si", "Si", "Si", "Si", "Si", "Si", "Si", "C", "C", "C", "C", "C", "C", "C", "C", "Si", "Si", "Si", "Si", "Si", "Si", "Si", "Si", "C", "C", "C", "C", "C", "C", "C", "C", "Si", "Si", "Si", "Si", "Si", "Si", "Si", "Si", "C", "C", "C", "C", "C", "C", "C", "C", "Si", "Si", "Si", "Si", "Si", "Si", "Si", "Si", "Ru", "Ru", "Ru", "Sb", "Sb", "Sb", "Sb", "Sb", "Sb", "Ru", "Ru", "Ru", "Ru", "Ru", "Ru", "Sb", "Sb", "Sb", "Sb", "Sb", "Sb", "Ru", "Ru", "Ru", "Ru", "Ru", "Ru", "Sb", "Sb", "Sb", "Sb", "Sb", "Sb", "Ru", "Ru", "Ru", "Ru", "Ru", "Ru", "Sb", "Sb", "Sb", "Sb", "Sb", "Sb"], "cartesian_positions_angstrom": [[0.416, 1.018, -15.154], [0.347, 4.224, -15.125], [0.335, 8.476, -14.921], [4.16, 6.291, -14.857], [4.194, 10.248, -14.945], [4.207, 2.485, -15.045], [1.58, 6.286, -13.88], [1.884, 2.694, -13.584], [1.89, 10.023, -13.439], [4.566, 8.254, -13.225], [4.721, 4.373, -13.197], [5.105, 1.07, -12.971], [1.458, 0.976, -11.217], [1.544, 6.251, -11.212], [3.036, 3.456, -11.222], [0.091, 8.869, -11.23], [0.121, 3.481, -11.208], [3.059, 8.909, -11.156], [4.596, 6.28, -11.244], [3.242, 1.632, -9.797], [4.662, 9.893, -9.78], [4.636, 4.41, -9.78], [1.592, 4.504, -9.748], [5.91, 1.651, -9.757], [3.04, 7.103, -9.72], [0.026, 7.093, -9.749], [1.538, 9.864, -9.687], [3.086, 1.755, -7.893], [4.624, 4.44, -7.887], [1.548, 4.438, -7.875], [4.632, 9.778, -7.873], [3.08, 7.106, -7.852], [0.002, 7.109, -7.87], [6.13, 1.768, -7.872], [1.537, 9.786, -7.832], [1.537, 2.648, -7.287], [4.621, 8.004, -7.249], [3.086, 5.327, -7.24], [0.006, 5.327, -7.248], [4.608, 2.663, -7.24], [3.091, 0.002, -7.226], [1.539, 7.999, -7.234], [6.148, 0.009, -7.212], [0.0, 0.005, -5.329], [3.082, 0.001, -5.337], [1.539, 2.662, -5.369], [0.003, 5.331, -5.352], [4.612, 2.671, -5.346], [3.081, 5.33, -5.348], [1.539, 7.997, -5.344], [4.618, 7.999, -5.349], [4.617, 9.771, -4.714], [1.54, 9.772, -4.716], [6.155, 1.782, -4.722], [4.617, 4.443, -4.72], [3.075, 1.78, -4.722], [1.541, 4.436, -4.728], [6.154, 7.106, -4.721], [3.079, 7.107, -4.722], [4.615, 9.77, -2.831], [1.538, 9.77, -2.831], [6.153, 1.776, -2.831], [4.615, 4.441, -2.831], [3.077, 1.776, -2.831], [1.538, 4.441, -2.831], [6.153, 7.105, -2.831], [3.077, 7.105, -2.831], [3.077, 8.882, -2.204], [6.153, 8.882, -2.204], [4.615, 0.888, -2.204], [3.077, 3.553, -2.204], [1.538, 0.888, -2.204], [6.153, 3.553, -2.204], [4.615, 6.217, -2.204], [1.538, 6.217, -2.204], [3.077, 8.882, -0.317], [6.153, 8.882, -0.317], [4.615, 0.888, -0.317], [3.077, 3.553, -0.317], [1.538, 0.888, -0.317], [6.153, 3.553, -0.317], [4.615, 6.217, -0.317], [1.538, 6.217, -0.317], [0.0, 0.0, 0.314], [3.077, 0.0, 0.314], [1.538, 2.664, 0.314], [0.0, 5.329, 0.314], [4.615, 2.664, 0.314], [3.077, 5.329, 0.314], [1.538, 7.993, 0.314], [4.615, 7.993, 0.314], [0.0, 0.0, 2.206], [3.077, 0.0, 2.206], [1.538, 2.664, 2.206], [0.0, 5.329, 2.206], [4.615, 2.664, 2.206], [3.077, 5.329, 2.206], [1.538, 7.993, 2.206], [4.615, 7.993, 2.206], [3.077, 8.882, 2.831], [6.153, 8.882, 2.831], [4.615, 0.888, 2.831], [3.077, 3.553, 2.831], [1.538, 0.888, 2.831], [6.153, 3.553, 2.831], [4.615, 6.217, 2.831], [1.538, 6.217, 2.831], [3.074, 8.883, 4.72], [6.15, 8.879, 4.72], [4.615, 0.888, 4.725], [3.077, 3.548, 4.721], [1.536, 0.891, 4.726], [6.153, 3.551, 4.723], [4.616, 6.211, 4.719], [1.542, 6.214, 4.72], [4.613, 9.77, 5.346], [1.532, 9.772, 5.344], [6.15, 1.779, 5.356], [4.613, 4.434, 5.349], [3.078, 1.776, 5.356], [1.54, 4.437, 5.344], [6.154, 7.1, 5.34], [3.082, 7.107, 5.338], [3.091, 7.11, 7.227], [0.003, 7.094, 7.231], [1.525, 9.772, 7.234], [4.609, 9.769, 7.24], [1.544, 4.435, 7.235], [4.607, 4.433, 7.248], [3.08, 1.769, 7.257], [6.148, 1.782, 7.258], [1.545, 7.989, 7.838], [4.631, 7.997, 7.865], [3.074, 5.341, 7.859], [3.066, 10.646, 7.87], [6.153, 5.311, 7.86], [6.137, 0.008, 7.88], [1.544, 2.66, 7.883], [4.61, 2.663, 7.91], [1.544, 7.986, 9.726], [3.07, 5.357, 9.716], [3.058, 10.634, 9.733], [4.646, 8.0, 9.746], [6.158, 5.286, 9.766], [6.121, 0.024, 9.796], [1.548, 2.655, 9.787], [4.607, 2.668, 9.86], [0.05, 7.06, 10.33], [1.482, 9.74, 10.315], [3.088, 7.164, 10.386], [1.564, 4.431, 10.372], [4.613, 9.781, 10.449], [4.575, 4.473, 10.411], [0.016, 1.794, 10.447], [3.066, 1.731, 10.441], [2.869, 10.553, 11.964], [2.984, 5.415, 11.936], [4.922, 7.952, 12.01], [0.52, 5.732, 13.122], [0.624, 9.439, 13.212], [0.971, 1.876, 13.027], [3.902, 3.744, 13.679], [3.979, 0.633, 14.09], [3.52, 7.477, 14.071], [6.232, 3.676, 14.825], [6.108, 7.545, 14.967], [6.269, 0.657, 15.16], [2.328, 5.377, 15.02], [2.388, 9.529, 15.143], [2.432, 2.32, 15.328], [4.771, 5.594, 16.164], [4.827, 9.342, 16.374], [4.788, 2.324, 16.623], [1.551, 4.044, 17.139], [1.696, 7.453, 16.822], [1.775, 0.481, 17.288], [5.414, 4.275, 18.378], [5.486, 7.288, 18.107], [5.45, 0.406, 18.331], [3.099, 5.837, 18.323], [3.132, 9.041, 18.322], [3.05, 2.458, 18.533], [0.861, 5.873, 19.712], [0.708, 9.141, 19.451], [0.566, 2.31, 19.666], [3.762, 4.172, 20.472], [3.93, 7.468, 20.254], [3.66, 0.347, 20.221], [6.202, 4.241, 21.574], [6.178, 7.544, 21.607], [6.137, 0.202, 21.32], [2.414, 6.033, 21.845], [2.344, 9.088, 21.57], [2.365, 2.24, 21.525], [4.799, 5.853, 23.101], [4.66, 9.335, 22.8], [4.797, 2.155, 22.62], [1.709, 3.932, 23.574], [1.65, 7.699, 23.771], [1.584, 0.422, 23.304]]}}], "notes_on_the_results": {"notes": ["the search could add or remove atoms at the chemical potentials given, as if from a reservoir, and the interface energy includes what that gained; had the two crystals been their only source, with pure elements left over, the same cells would give 1.65 J/m², or less if those elements reacted in turn"]}, "run_times": ["structure search with the learned potential PET-MAD, 3 runs (162 to 203 atoms): 953 to 1,211 s each on 16 vCPUs (AMD EPYC).", "r²SCAN relaxation in our DFT code, 3 runs (162 to 203 atoms): 207 to 496 s each on 16 vCPUs (Intel Xeon).", "r²SCAN single point in our DFT code (162 atoms): 901 s on 16 vCPUs (Intel Xeon).", "r²SCAN single point in our DFT code, 2 runs (200 to 203 atoms): 276 to 323 s each on 16 vCPUs (Intel Xeon)."]}